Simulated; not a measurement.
{"formula": "Sc2ZrP", "space_group": "Cmcm", "property": "magnetic ground state among collinear orders", "method": {"name": "r²SCAN", "program": "dft", "known_error": "On metals with no moment on V to Ni or in an f shell in our tests, it told rightly whether a magnet has a net moment or is an antiferromagnet in 4 of 7, gave moments to 7 of 18 that have no magnetic order, and made weak magnets' moments several times too large. Its competing phases and elements may have used any of our builds. Put on one zero, their energies agreed within 0.13 meV per atom in nine of ten, but about one magnetic run in fifty ended in another state."}, "notes": ["The moments are spins alone, and a site's is that within a sphere whose radius is about 0.4 of its atom's shortest bond."], "caution": "Some of these results are doubtful; see the notes after them.", "structure": {"cell": {"a": 3.643, "b": 10.575, "c": 8.324}, "sites": [["Sc", "8f", 0, 0.1408, 0.048], ["Zr", "4c", 0, 0.4356, 0.25], ["P", "4c", 0, 0.7416, 0.25]], "relaxed_in": "r²SCAN", "starting_structure": "a calculated one from the Alexandria database"}, "values": {"magnetic_order": "antiferromagnetic", "kind_of_order_is_decided_in_this_method": true, "net_moment_μB_per_formula_unit": 0.0, "site_moments_μB": {"Zr": [0.26, -0.26]}, "list_of_orders": [{"order": "the ground state's order (spins opposed in all of the Zr–Zr pairs at 3.62 Å)", "energy_meV_per_magnetic_atom": -12.0}, {"order": "no moments", "energy_meV_per_magnetic_atom": 0}]}, "ground_state": {"method": "r²SCAN", "program": "dft", "energy_above_hull_meV_per_atom": 17}, "notes_on_the_results": {"notes": ["By their coarse meshes of k-points, the list's energies can be several meV off.", "Spins are opposed in all of the Zr–Zr pairs at 3.64 Å and in none at 4.38 Å. The spins form alternating (110) layers, 3.4 Å apart. Only some starts reach its moments, and DFT often gives such a metal moments that the real one lacks, so this one's may not be real.", "This is the lowest state found from eight collinear starts. The list's distances and energies, per Zr, are from rougher runs with fewer k-points, on the structure relaxed from parallel spins. With the two compared states relaxed and with the full k-points, this state lies 15.0 meV per Zr below the state without moments."]}}